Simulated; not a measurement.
{"formula": "K2CO3", "space_group": "C2/c", "property": "point defect", "of": {"defect": "O vacancy", "site": ["O", "8f", 0.1719, 0.3959, 0.6872]}, "method": {"name": "DD-RSH-CAM supercell at one k-point, with the atoms held where r²SCAN left them after a search in PBEsol, and corrected for its size", "program": "VASP 6.6.1, with our DFT code for the band gap and the permittivities, and pydefect 0.10.1 for the correction", "known_error": "Seven anion vacancies' levels were 0.2 eV from measured ones on average."}, "notes": ["The remaining notes are on the crystal's structure and ground state.", "The gap in r²SCAN is typically 20 to 30% too narrow, by our tests."], "caution": "Some of these results are doubtful; see the notes after them.", "structure": {"cell": {"a": 5.592, "b": 10.033, "c": 6.752, "beta": 100.83}, "sites": [["K", "4a", 0, 0, 0], ["K", "4e", 0, 0.3344, 0.25], ["C", "4e", 0, 0.6681, 0.25], ["O", "4e", 0, 0.7969, 0.25], ["O", "8f", 0.1719, 0.3959, 0.6872]], "relaxed_in": "r²SCAN", "starting_structure": "a calculated one from the Materials Project"}, "values": {"host_band_gap_eV": 8.99, "stable_charges": [2, 1, 0], "further_charges_may_be_stable": true, "transition_levels": [{"charges": "+2/+1", "above_valence_band_eV": 3.27, "below_conduction_band_eV": 5.72}, {"charges": "+1/0", "above_valence_band_eV": 4.68, "below_conduction_band_eV": 4.31}]}, "ground_state": {"method": "r²SCAN", "program": "our DFT code", "energy_above_hull_meV_per_atom": 0, "magnetic_order": "none"}, "notes_on_the_results": {"notes": ["Charges from +2 to 0 were calculated, in a supercell of 60 atoms whose images lie 9.5 Å apart. There, at one mean-value k-point, away from Γ, VASP relaxed six defect structures with PBEsol, and then, with r²SCAN, the best at each charge that the defect held. A relaxation stops, often at its first step in the second functional, once it is predicted to gain under 4 meV more in the first or 8 meV in the second, and that gain is counted. One that runs out of steps may have up to 50 meV left. The size correction (after Kumagai and Oba) uses a static permittivity of 5.9 to 7.9 by axis. Of two sites it is on the one that is lowest at a charge of +2, by 0.05 eV in PBEsol. Its other charges were started only there, and on another site its levels may differ.", "VASP then ran DD-RSH-CAM on three of the defect's structures and on the perfect cell, with the atoms held. Those are the states that were stable in r²SCAN or might become so, and the hybrid hasn't tested any other charge. The valence-band top is the perfect cell's highest level, moved by r²SCAN's step from its k-point to the true top, and the gap of 9.0 eV is DD-RSH-CAM's by our DFT code. DD-RSH-CAM's share of exact exchange falls from 100% at short range to 44% at long range, which is the inverse of the crystal's electronic permittivity, and is half way between at 0.3 Å.", "As the Fermi level rises through the gap, the defect's charge goes from +2 to +1, then 0. (+2/+1) lies 3.27 eV above the valence-band top and 5.72 eV below the conduction-band bottom. (+1/0) lies 4.68 eV above the valence-band top and 4.31 eV below the conduction-band bottom. No negative state was found to be stable in the gap.", "Counting from the valence-band top, the study from r²SCAN's energies, in HSE06's gap of 5.8 eV, has (+2/+1) at 0.99 eV; (+1/0) at 2.28 eV. That puts (+2/+1) 4.80 eV and (+1/0) 3.51 eV below HSE06's conduction-band bottom.", "At a charge of +2, its nearest C (at first 1.29 Å away) moves about 0.15 Å outwards. At a charge of +1, with one unpaired electron and 94% of the atoms' spin on one C and two O, its nearest C (at first 1.29 Å away) moves about 0.1 Å inwards. At a charge of 0, its nearest C (at first 1.29 Å away) moves about 0.2 Å inwards.", "At a charge of 0, DD-RSH-CAM leaves a force of 1.5 eV/Å, net of any in the perfect cell, on an atom, so that state might gain up to some tenths of an eV by relaxing.", "No run was made at a negative charge, since the search stops where PBEsol shows no level of the defect's own for more electrons, so such a state isn't ruled out.", "In the study in r²SCAN, the last hole at a charge of +2 is bound hardly more deeply, if at all, than one that traps itself in the perfect crystal, which gains 0.92 eV with its self-interaction avoided. So it may belong or pass to the host, and that charge may not be stable. In our tests on nine oxides of Zn, Cd or main-group metals, DD-RSH-CAM's gap was always wider than the measured one, by 0.7 eV on average. So this gap may be too wide, and levels may lie nearer one edge or both than is given.", "Another form of this crystal is 2 meV per atom lower, so this one may be unstable to a distortion that this supercell can't hold."]}, "run_times": {"this_property": ["Our DFT code, r²SCAN DFPT permittivity and Born charges with their ground state (12 atoms, 48 k-points, further k-points of its own for the field's response): 10 s on 16 vCPUs (AMD EPYC).", "Our DFT code, RPA@r²SCAN dielectric matrix at one q-point with its ground state (12 atoms, 3 k-points, 776 empty bands, 150 eV screening cutoff): 8 s on 16 vCPUs (AMD EPYC).", "Our DFT code, DD-RSH-CAM single point (12 atoms, 30 k-points): 24 s on 16 vCPUs (AMD EPYC).", "Our DFT code, DD-RSH-CAM's screened stand-in single point with band energies (12 atoms, 30 k-points, bands at 1 k-point): 22 s on 16 vCPUs (AMD EPYC).", "Our DFT code, r²SCAN single point (12 atoms, 48 k-points): 5 s on 4 vCPUs (AMD EPYC).", "Our DFT code, HSE06 single point with band energies (12 atoms, 30 k-points, bands at 1 k-point): 27 s on 16 vCPUs (AMD EPYC).", "Our DFT code, r²SCAN single point with band energies (12 atoms, 108 k-points, bands at 4 k-points): 6 s on 4 vCPUs (AMD EPYC).", "Our DFT code, r²SCAN DFPT Γ-point phonons, permittivity and Born charges with their ground state (12 atoms, 48 k-points, further k-points of its own for the field's response): 20 s on 16 vCPUs (AMD EPYC).", "pydefect, finite-size charge corrections, 9 runs: 2 to 3 s each on 4 vCPUs (AMD EPYC), summing to 21 s.", "Its runs, timed or not, include those on the perfect crystal, and the semilocal search for the defect's structures."]}}